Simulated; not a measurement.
{"formula": "RbNa3Ga4Se6", "space_group": "C2/m", "property": "effective masses", "method": {"name": "r²SCAN+rVV10 without spin–orbit coupling or phonons, as the bare bands' conductivity masses, averaged over each edge's carriers at 300 K", "program": "The DFT code and BoltzTraP2 26.3.1", "known_error": "In our tests against HSE06 with spin–orbit coupling, r²SCAN's mean masses were 8% off for the electrons of 12 semiconductors and 13% off for the holes of nine, which were mostly too light."}, "notes": ["A carrier's mass is the harmonic mean over directions.", "The distance to the next band is the least at one k-point, among the states within 0.1 eV of the edge.", "Coordinates of k are in the reciprocal axes of the conventional cell.", "The remaining notes are on the crystal's structure and ground state.", "The gap in r²SCAN+rVV10 is typically 20 to 30% too narrow, by our tests."], "structure": {"cell": {"a": 6.809, "b": 12.159, "c": 8.897, "beta": 105.1}, "sites": [["Rb", "2a", 0, 0, 0], ["Na", "2d", 0, 0.5, 0.5], ["Na", "4g", 0, 0.3358, 0], ["Ga", "8j", 0.0522, 0.1636, 0.6398], ["Se", "4i", 0.2623, 0, 0.7419], ["Se", "8j", 0.2417, 0.1782, 0.2449]], "relaxed_in": "r²SCAN+rVV10", "starting_structure": "a calculated one, made by putting other elements into a structure from the Materials Project or the Crystallography Open Database and relaxing it with the learned potential PET-OMat"}, "values": {"electron_mass_mₑ": 0.24, "electron_masses_by_direction_mₑ": {"at 5° from the normal to the bc plane": 0.2, "along b": 0.21, "at 5° from c": 0.37}, "electron_density_of_states_mass_mₑ": 0.24, "effective_density_of_conduction_states_at_300_K_per_cm3": 2.9e+18, "conduction_bottom_at": "zone-boundary point k = (0, 0, 0.5)", "distance_to_the_next_conduction_band_eV": 1.36, "hole_mass_mₑ": 0.74, "hole_masses_by_direction_mₑ": {"at 8° from the normal to the ab plane": 0.33, "along b": 1.5, "at 8° from a": 2.6}, "hole_density_of_states_mass_mₑ": 1.5, "effective_density_of_valence_states_at_300_K_per_cm3": 4.5e+19, "valence_top_at": "near k = (0.16, 0.02, 0.42)", "distance_to_the_next_valence_band_eV": 0.65}, "ground_state": {"method": "r²SCAN+rVV10", "program": "dft", "energy_above_hull_meV_per_atom": 28, "magnetic_order": "none"}, "run_times": {"this_property": ["r²SCAN+rVV10 single point with band energies, 5 runs (14 atoms, 30 k-points): from 13 s (bands at 55 k-points) to 34 s (bands at 320 k-points) on 16 vCPUs (Intel Xeon), summing to 1.9 min.", "r²SCAN+rVV10 single point with band energies (14 atoms, 30 k-points, bands at 1 k-point): 11 s on 4 vCPUs (AMD EPYC).", "BoltzTraP2, band interpolation and Boltzmann transport (14 atoms, 2 bands, 539 irreducible k-points): 7 s on 4 vCPUs (AMD EPYC).", "Together these used 31 vCPU-minutes."]}}